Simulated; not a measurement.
{"formula": "La8Sn2Ge", "space_group": "C2/m", "property": "electric field gradients and quadrupole couplings", "method": {"name": "r²SCAN", "program": "dft", "known_error": "In our tests on 74 crystals, none a known magnet or with a U, 83 quadrupole couplings lay typically 10% from the measured ones, but small ones can be far off, and in four salts with nearly degenerate d orbitals Fe's Mössbauer splittings were mostly 1.6 to 3 times too large."}, "notes": ["The gradients are for atoms at rest. Vzz is the tensor's principal value of largest size. A coupling is the size of eQVzz/h, for the isotope's tabulated quadrupole moment Q (Stone, IAEA, INDC(NDS)-0833, 2021). A site's number counts its element's sites in the structure's order.", "Spin–orbit coupling is left out, which can move the gradients at and beside Sn. In our tests it moved some heavy elements' by next to nothing, and Bi's in Bi₂Se₃ by over half.", "The gradients are those of the magnetic state, whose order, uneven filling of the orbitals or slight distortion can give a site a gradient or an asymmetry that the structure's symmetry forbids. Where it makes a site's atoms differ, the largest is given. An NQR line leaves out the hyperfine field of that order, which would split it."], "caution": "Some of these results are doubtful; see the notes after them.", "structure": {"cell": {"a": 19.76, "b": 5.391, "c": 7.048, "beta": 108.12}, "sites": [["La", "4i", 0.0855, 0, 0.4608], ["La", "4i", 0.1534, 0, 0.9942], ["La", "4i", 0.2791, 0, 0.6935], ["La", "4i", 0.4998, 0, 0.2305], ["Sn", "4i", 0.3313, 0, 0.2718], ["Ge", "2a", 0, 0, 0]], "relaxed_in": "r²SCAN", "starting_structure": "a calculated one from the Alexandria database"}, "values": {"sites": {"La1": {"Vzz_1e21_V_per_m2": -7.03, "asymmetry": 0.62, "Vzz_axis": "at 22° to its shortest bond (to Ge)", "isotope": "139La", "quadrupole_coupling_size_MHz": 35.0, "highest_NQR_line_MHz": 7.2}, "La2": {"Vzz_1e21_V_per_m2": -14.4, "asymmetry": 0.4, "Vzz_axis": "along a (towards a neighbouring Ge)", "isotope": "139La", "quadrupole_coupling_size_MHz": 71.7, "highest_NQR_line_MHz": 15.1}, "La3": {"Vzz_1e21_V_per_m2": -10.6, "asymmetry": 0.09, "Vzz_axis": "towards a neighbouring La", "isotope": "139La", "quadrupole_coupling_size_MHz": 52.9, "highest_NQR_line_MHz": 11.3}, "La4": {"Vzz_1e21_V_per_m2": -11.8, "asymmetry": 0.74, "Vzz_axis": "towards a neighbouring Sn", "isotope": "139La", "quadrupole_coupling_size_MHz": 58.9, "highest_NQR_line_MHz": 11.9}, "Sn": {"Vzz_1e21_V_per_m2": -5.41, "asymmetry": 0.78}, "Ge": {"Vzz_1e21_V_per_m2": 2.43, "asymmetry": 0.27, "isotope": "73Ge", "quadrupole_coupling_size_MHz": 11.5, "highest_NQR_line_MHz": 1.91}}}, "ground_state": {"method": "r²SCAN", "program": "dft", "energy_above_hull_meV_per_atom": 84, "magnetic_order": "ferromagnetic", "kind_of_order_is_decided_in_this_method": false}, "notes_on_the_results": {"notes": ["At Sn and Ge, a coarser mesh of k-points may change the gradient by up to a quarter, or by 0.04 × 10²¹ V/m² where it is small.", "The remaining notes are on the crystal's structure and ground state.", "The magnetic order is undecided, since the lowest states are too close to rank with confidence. DFT often gives a metal weak moments that the real one lacks, so this one's may not be real."]}, "run_times": {"this_property": ["r²SCAN single point with electric field gradients, 2 runs (11 atoms, spin-polarised): 36 s (280 k-points) and 68 s (576 k-points) on 16 vCPUs (AMD EPYC)."]}}